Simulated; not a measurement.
{"property": "the formation energy and dipole of a step, from a vicinal face", "crystal": "TiN, in the rock salt structure", "terrace": "Ti-ended (111)", "step": "the A step (close-packed, with a square microfacet)", "vicinal_face": "(335)", "PBEsol_sizes_ang": {"terraces' width": 9.46, "step's period": 2.98, "step's height": 2.43}, "series": ["The A step (close-packed, with a square microfacet) on Ti-ended TiN(111), by the terraces' width", "The A step (close-packed, with a square microfacet) between metal-ended (111) terraces, on the (335) faces of rock salt crystals, by the crystal"], "method": "Plane-wave PAW DFT in VASP 6.6.1, in r²SCAN+rVV10, PBEsol, RPBE and LDA, with the datasets N and Ti_pv (made for PBE), a cutoff of 500 eV and 0.3 eV of first-order Methfessel–Paxton smearing, from which the energies are extrapolated to none. In rVV10, b is 11.95. PBEsol relaxed the atoms, keeping their symmetry, until no force passed 0.009 eV/Å, with rough real-space projectors and 28 k-points in the whole zone. Each method's energy is a single point on that structure, stretched to the method's own bulk lattice, on 132 k-points in PBEsol and as dense a mesh in the others. Each slab's energy includes a small correction for the truncation of its Ewald sum. The runs have no spin. There is no spin–orbit, zero-point or thermal term. No reconstruction was tried, though some real faces and edges have one.", "definitions": "A vicinal face is a regular staircase of terraces and steps, each one layer high. The step's energy is the face's energy less that of its terraces, for each period or length of step, so it includes the steps' interaction at this spacing. The terraces' part is read from a straight line through the energies of relaxed flat slabs of 3 to 11 layers, whose single points have 1369 k-points, at as many Ti atoms for the area projected on the terrace. That fit, and the mean that gives the terrace's work function, weight the thicker slabs more. The edge can end at different rows of atoms, and 2 such endings are given, from the lowest in PBEsol up. Each is the one that lacks fewest neighbours for its composition, of those in which each of the layer's planes ends in a whole row. Compositions that are off by 1.5 atoms or more in each period weren't tried, nor edges with a singly bonded atom. No edge with partly filled rows or swapped atoms was tried. An edge with more or less N has an energy that depends on the chemical potentials. It's given midway between the limits that the pure elements set at 0 K (with N as N₂ gas), and at each limit, though other compounds may narrow that range. This terrace's planes have each element in turn, and a layer is one of each. Its surface energy is given at the midway potentials too, where its other ending may be the lower. The dipole is the fall in the work function from the flat terrace's, times the face's area for each period of step and the vacuum's permittivity, and is positive with its positive end outward. Each slab was cut from the bulk crystal with a centre of inversion, so that its two faces are alike, and no atom is held. Lengths are in Å, and atoms are listed from the outermost in. Neighbours are those within 2.53 Å as cut. An atom's move and the mean change in its distances to them are from the slab as cut. Its d centre is the mean energy of its filled d states, relative to the Fermi level.", "known_errors": "This method missed our check against 13 measured step energies, some of which are free energies at high temperature. r²SCAN+rVV10's median error was 17% (PBEsol 11%, LDA 14%, RPBE 41%), within our mark of 20%, but only 61% of clearly different pairs came in the right order, where we asked for 80%. Its eight values on Cu, Ag, Pt and Pb were all within 20%, and two on TiN(100) within 31%. On Nb(110) it was five times the measured value, whose surface probably held oxygen. Its dipoles were 28% under the measured one on Cu(111), and 76% under on Pt(111). In PBEsol tests, steps' energies on Cu(111), Cu(100), Ru(0001), Mo(110) and Ir(111) stayed within ±1.5% in slabs 16 to 24 Å thick. Al's were up to 17% higher at 18 Å than at 24 Å with a denser k-mesh and wider smearing, and their dipoles were up to 3.5 times as large, or of the other sign. From 24 to 36 Å, four of Al's then stayed within ±3%, though their dipoles still moved by 10 to 28%. One on Ir(110) varied by ±9% from 18 to 30 Å, one on Pb(100) by ±10% from 18 to 24 Å, and one on Pb(111) by ±13% from 18 to 36 Å. On wide terraces of Cu and Ag, a k-mesh 1.7 times as dense each way moved them by 1 to 3%. Relaxing in each method moved those on Cu, Ru, Mo and TiN(100) by at most 0.5%. None of 13 steps found a lower structure when shaken in a cell twice as long.", "endings": [{"ending": "the first, in which the atom with fewest neighbours is N, with 3, and each period has 1.3 more N atoms than the crystal and its terraces would have", "step_energy_meV_per_period": {"r²SCAN+rVV10": -995, "PBEsol": -623, "RPBE": -697, "LDA": -651}, "step_energy_meV_per_ang": {"r²SCAN+rVV10": -332.3, "PBEsol": -209.1, "RPBE": -230.2, "LDA": -220.3}, "step_energy_at_the_Ti-rich_limit_meV_per_period": {"r²SCAN+rVV10": 1733, "PBEsol": 1969, "RPBE": 1349, "LDA": 2253}, "step_energy_at_the_N-rich_limit_meV_per_period": {"r²SCAN+rVV10": -3722, "PBEsol": -3214, "RPBE": -2743, "LDA": -3556}, "changes_in_PBEsol's_energy_per_period_in_numerical_checks": {"a slab about 13 Å thick in place of 18": "-5 meV (1%)", "a k-mesh about 1.25 times as coarse each way": "-1 meV (0%)", "the two flat slabs of the nearest thicknesses in place of the line through all": "+2 meV (0%)"}, "trial_with_spin": "In r²SCAN+rVV10, on the relaxation's k-mesh and begun with 1 μB on each transition-metal atom, the thinner slab kept up to 0.52 μB on an atom, and changed in energy by -58 meV for each period of step, with its terrace and all that lies beneath.", "vicinal_face's_surface_energy_J_per_m2": {"r²SCAN+rVV10": 3.64, "PBEsol": 3.415, "RPBE": 2.673, "LDA": 3.746}, "vicinal_face's_work_function_eV": {"r²SCAN+rVV10": 4.38, "PBEsol": 4.27, "RPBE": 4.11, "LDA": 4.47}, "step_dipole_debye_per_period": {"LDA": 0.278}, "change_in_PBEsol's_dipole_on_the_thinner_slab": "+0.001 debye (0%)", "in_PBEsol": {"missing_neighbours_per_period_beyond_the_terraces'": 0.0, "fall_in_the_step's_energy_by_relaxation_meV_per_period": 954, "slab": {"face": "(335)", "atoms": {"Ti": 28, "N": 27}, "thickness_in_the_terrace's_layers": 6.6, "cell_ang": [[2.978, 0.0, 0.0], [1.489, 9.763, 0.0], [0.0, 0.0, 29.3]], "upper_face's_atoms_that_lack_neighbours": ["Ti at 2.23 4.43 23.14; 3 neighbours; moved by +0.00 +0.00 -0.18; bonds -5.8%; d centre -2.78 eV", "N at 2.23 8.13 22.82; 3 neighbours; moved by +0.00 +0.07 -0.18; bonds -9.0%", "Ti at 0.74 1.95 22.53; 3 neighbours; moved by +0.00 +0.02 -0.15; bonds -4.6%; d centre -2.64 eV", "N at 3.72 5.50 22.39; 5 neighbours; moved by +0.00 -0.06 +0.04; bonds -2.0%", "Ti at 3.72 9.05 22.09; 5 neighbours; moved by +0.00 -0.15 +0.05; bonds -2.4%; d centre -3.34 eV"]}}}, {"ending": "the second, in which the atom with fewest neighbours is Ti, with 3, and each period has 0.33 more N atoms than the crystal and its terraces would have", "step_energy_meV_per_period": {"r²SCAN+rVV10": -435, "PBEsol": -402, "RPBE": -436, "LDA": -411}, "step_energy_meV_per_ang": {"r²SCAN+rVV10": -145.2, "PBEsol": -135.0, "RPBE": -144.2, "LDA": -138.9}, "step_energy_at_the_Ti-rich_limit_meV_per_period": {"r²SCAN+rVV10": 247, "PBEsol": 246, "RPBE": 75, "LDA": 315}, "step_energy_at_the_N-rich_limit_meV_per_period": {"r²SCAN+rVV10": -1117, "PBEsol": -1050, "RPBE": -948, "LDA": -1137}, "changes_in_PBEsol's_energy_per_period_in_numerical_checks": {"a slab about 13 Å thick in place of 18": "+14 meV (4%)", "a k-mesh about 1.25 times as coarse each way": "+0 meV (0%)", "the two flat slabs of the nearest thicknesses in place of the line through all": "+15 meV (4%)"}, "trial_with_spin": "In r²SCAN+rVV10, on the relaxation's k-mesh and begun with 1 μB on each transition-metal atom, the thinner slab kept up to 0.61 μB on an atom, and changed in energy by -59 meV for each period of step, with its terrace and all that lies beneath.", "vicinal_face's_surface_energy_J_per_m2": {"r²SCAN+rVV10": 3.945, "PBEsol": 3.537, "RPBE": 2.812, "LDA": 3.88}, "vicinal_face's_work_function_eV": {"r²SCAN+rVV10": 4.24, "PBEsol": 4.11, "RPBE": 3.93, "LDA": 4.28}, "step_dipole_debye_per_period": {"PBEsol": 0.455, "RPBE": 0.458, "LDA": 0.419}, "change_in_PBEsol's_dipole_on_the_thinner_slab": "+0.005 debye (1%)", "in_PBEsol": {"missing_neighbours_per_period_beyond_the_terraces'": 0.0, "fall_in_the_step's_energy_by_relaxation_meV_per_period": 242, "slab": {"face": "(335)", "atoms": {"Ti": 29, "N": 26}, "thickness_in_the_terrace's_layers": 6.9, "cell_ang": [[2.978, 0.0, 0.0], [1.489, 9.763, 0.0], [0.0, 0.0, 30.0]], "upper_face's_atoms_that_lack_neighbours": ["Ti at 1.49 5.72 23.80; 3 neighbours; moved by +0.00 +0.05 -0.19; bonds -5.5%; d centre -2.68 eV", "Ti at 2.98 3.20 23.25; 3 neighbours; moved by +0.00 +0.03 -0.10; bonds -3.6%; d centre -2.44 eV", "N at 2.98 6.83 23.09; 5 neighbours; moved by +0.00 +0.02 +0.07; bonds -1.5%", "Ti at 1.49 0.70 22.60; 3 neighbours; moved by +0.00 +0.02 -0.11; bonds -4.4%; d centre -2.55 eV", "Ti at 1.49 7.85 22.02; 5 neighbours; moved by +0.00 -0.09 -0.04; bonds -0.6%; d centre -3.17 eV"]}}}], "terrace's_surface_energy_J_per_m2": {"r²SCAN+rVV10": 4.318, "PBEsol": 3.881, "RPBE": 3.144, "LDA": 4.244}, "terrace's_work_function_eV": {"r²SCAN+rVV10": 4.88, "PBEsol": 4.7, "RPBE": 4.51, "LDA": 4.83}, "crystal's_formation_energy_eV_per_formula_unit": {"r²SCAN+rVV10": -4.09, "PBEsol": -3.89, "RPBE": -3.07, "LDA": -4.36}, "bulk_lattices_ang": {"r²SCAN+rVV10": {"a": 4.235}, "PBEsol": {"a": 4.211}, "RPBE": {"a": 4.28}, "LDA": {"a": 4.181}}, "doubts": ["Some of these results are doubtful; see the notes after them."], "notes_on_the_results": {"doubts": ["Of the first ending: The single points leave forces of up to 0.39 eV/Å in r²SCAN+rVV10, so relaxing further in that method would change the energy more than usual. In r²SCAN+rVV10, spin lowers the thinner slab by 58 meV for each period of step, so that method's values, which are without spin, aren't of its lowest state. The other methods weren't tried with spin.", "Of the second ending: In r²SCAN+rVV10, spin lowers the thinner slab by 59 meV for each period of step, so that method's values, which are without spin, aren't of its lowest state. The other methods weren't tried with spin.", "The energy is negative in r²SCAN+rVV10, PBEsol, RPBE and LDA, by which the unreconstructed terrace may be unstable against forming steps."]}, "run_times": ["r²SCAN+rVV10 fit of a bulk lattice, in VASP, 2 runs (2 atoms): 189 to 1,588 s each on 16 vCPUs (AMD EPYC).", "PBEsol fit of a bulk lattice, in VASP, 2 runs (2 atoms): 48 to 453 s each on 16 vCPUs (AMD EPYC).", "RPBE fit of a bulk lattice, in VASP, 2 runs (2 atoms): 60 to 341 s each on 16 vCPUs (AMD EPYC).", "LDA fit of a bulk lattice, in VASP, 2 runs (2 atoms): 68 to 409 s each on 16 vCPUs (AMD EPYC).", "PBEsol relaxation of a slab, in VASP, 4 runs (39 to 55 atoms): 648 to 1,694 s each on 32 vCPUs (AMD EPYC, Intel Xeon).", "r²SCAN+rVV10 single point of a slab, in VASP, 6 runs (39 to 55 atoms): 298 to 4,526 s each on 32 vCPUs (AMD EPYC).", "PBEsol relaxation of a slab, in VASP, 9 runs (7 to 23 atoms): 96 to 1,592 s each on 16 vCPUs (AMD EPYC).", "r²SCAN+rVV10 single point of a slab, in VASP, 10 runs (7 to 23 atoms): 206 to 3,051 s each on 16 vCPUs (AMD EPYC, Intel Xeon).", "r²SCAN+rVV10 fit of a bond length, in VASP (2 atoms): 509 s on 16 vCPUs (AMD EPYC).", "PBEsol single point of a slab, in VASP, 6 runs (39 to 55 atoms): 1,007 to 2,440 s each on 32 vCPUs (AMD EPYC, Intel Xeon).", "PBEsol single point of a slab, in VASP, 11 runs (7 to 23 atoms): 97 to 1,315 s each on 16 vCPUs (AMD EPYC, Intel Xeon).", "PBEsol fit of a bond length, in VASP (2 atoms): 61 s on 16 vCPUs (AMD EPYC).", "RPBE single point of a slab, in VASP, 2 runs (55 atoms): 1,989 to 2,152 s each on 32 vCPUs (AMD EPYC).", "RPBE single point of a slab, in VASP, 11 runs (7 to 23 atoms): 135 to 1,173 s each on 16 vCPUs (AMD EPYC).", "RPBE fit of a bond length, in VASP (2 atoms): 78 s on 16 vCPUs (AMD EPYC).", "LDA single point of a slab, in VASP, 2 runs (55 atoms): 1,582 to 2,405 s each on 32 vCPUs (Intel Xeon).", "LDA single point of a slab, in VASP, 12 runs (7 to 23 atoms): 108 to 1,731 s each on 16 vCPUs (AMD EPYC, Intel Xeon).", "LDA fit of a bond length, in VASP (2 atoms): 56 s on 16 vCPUs (AMD EPYC)."]}